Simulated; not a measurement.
{"formula": "Rb3ScPu2S6", "space_group": "C2/m", "property": "relaxed structure and formation energy", "method": {"name": "r²SCAN+rVV10", "program": "dft", "known_error": "On compounds of Pa to Cm in our tests, with or without rVV10, it missed over 50 measured formation enthalpies by 0.07 to 0.08 eV per atom and 147 volumes by 2.2% on average."}, "notes": ["A learned potential took the relaxation's first steps, and DFT finished it. No distortion of lower symmetry was looked for, except any that an order of spins or orbitals brings, so the crystal may be unstable against one.", "The values with spin–orbit coupling rest on a further run, with no atom moved and the spins started along c. All the others leave it out. With Pa to Cm we haven't tested the coupling's effect on the formation energy against measurement, and it can differ much between functionals and between programs.", "The hull is built from a list of measured and predicted phases of these elements, in the same method. Most of those were relaxed by a learned potential and then loosely by DFT, which in a few left the potential's cell as it was.", "In our tests the cohesive energies of 22 transition metals missed by 0.4 eV per atom on average, and a compound carries its elements' errors in proportion.", "In our tests the cohesive energies of Th to Cm missed by up to 1 eV per atom.", "The density takes Pu's mass number as 244.", "A label such as Rb1 counts that element's sites, in the structure's order.", "The formation energy is relative to bcc Rb, hcp Sc (ferromagnetic in r²SCAN+rVV10, unlike the real metal; the moments lower that metal by about 40 meV per Sc atom), distorted δ-Pu (not its usual form, antiferromagnetic in r²SCAN+rVV10, unlike the real metal) and orthorhombic S₈.", "Our list of phases has no other structure of this formula, so none was compared.", "A partly filled 5f shell has several states in r²SCAN, and a calculation can end in one that is up to 0.1 eV per atom above the lowest, with another gap and another ranking of the magnetic orders.", "The moments on plutonium are the spins alone, without the orbital moment, which opposes the spin and is usually as large or larger. The real moments on plutonium, and their order, may be quite different, or they may vanish. With five 5f electrons plutonium's real moment is about 1 μB at most, and with six it is zero, so a larger spin here doesn't mean a larger real moment.", "Plutonium has no stable isotope, so this crystal is radioactive.", "Its gap is called direct or indirect in the zone of the magnetic cell, which is 4 times as large as the crystal's primitive cell and folds its bands. r²SCAN puts the filled 5f levels of plutonium too high and the empty ones too low, so the real gap may be much wider than r²SCAN's.", "With spin–orbit coupling a gap in r²SCAN+rVV10 is usually too narrow, so it needn't be nearer the real one than the gap without.", "r²SCAN+rVV10 can choose the wrong magnetic order, or give one to a crystal that really has none."], "caution": "Some of these results are doubtful; see the notes after them.", "values": {"formation_energy_eV_per_atom": -1.966, "energy_above_hull_meV_per_atom": 10, "cohesive_energy_eV_per_atom": 4.68, "band_gap_eV": 0.88, "gap_is_direct": true, "least_direct_gap_eV": 0.88, "density_g_per_cm3": 5.05, "volume_Å3_per_atom": 26.93, "magnetic_order": "antiferromagnetic", "kind_of_order_is_decided_in_this_method": true, "net_moment_μB_per_formula_unit": 0.0, "formation_energy_with_spin_orbit_eV_per_atom": -1.955, "band_gap_with_spin_orbit_eV": 0.72, "dimensions_of_bonding": 3, "is_polar": false, "nearest_neighbours_Å": {"Sc–S": 2.65, "Pu–S": 2.8, "Rb–S": 3.27}, "neighbours": {"Rb1": "6 S (4 at 3.27 and 2 at 3.39 Å) [RbS₆ octahedron, angles 72 to 108°]", "Rb2": "6 S (2 at 3.27, 2 at 3.28 and 2 at 3.37 Å) [RbS₆ octahedron, angles 72 to 105°]", "Sc": "6 S at 2.65 Å [ScS₆ octahedron, angles 87 to 93°]", "Pu": "6 S (2 at 2.80 and 4 at 2.81 Å) [PuS₆ octahedron, angles 81 to 96°]", "S1": "1 Sc at 2.65 Å, 2 Pu at 2.81 Å and 3 Rb (2 at 3.28 and 1 at 3.39 Å)", "S2": "1 Sc at 2.65 Å, 2 Pu at 2.80 and 2.81 Å and 3 Rb (2 at 3.27 and 1 at 3.37 Å)"}, "lowest_mixture_of_other_formulas": [{"formula": "RbPuS2", "space_group": "R-3m", "share_of_atoms": 0.667, "formation_energy_eV_per_atom": -1.953, "structure_is_by_analogy": true}, {"formula": "RbScS2", "space_group": "R-3m", "share_of_atoms": 0.333, "formation_energy_eV_per_atom": -2.024}], "energy_above_that_mixture_meV_per_atom": 10}, "structure": {"cell": {"a": 7.026, "b": 12.161, "c": 7.917, "beta": 107.17}, "sites": [["Rb", "2a", 0, 0, 0], ["Rb", "4g", 0, 0.3306, 0], ["Sc", "2d", 0, 0.5, 0.5], ["Pu", "4h", 0, 0.1664, 0.5], ["S", "4i", 0.2482, 0, 0.6919], ["S", "8j", 0.2218, 0.3419, 0.6908]], "relaxed_in": "r²SCAN+rVV10", "before_relaxation": {"source": "a calculated one from the Alexandria database", "space_group": "C2/m", "cell": {"a": 7.022, "b": 12.163, "c": 7.99, "beta": 107.05}, "sites": [["Rb", "2a", 0, 0, 0], ["Rb", "4g", 0, 0.3323, 0], ["Sc", "2d", 0, 0.5, 0.5], ["Pu", "4h", 0, 0.1666, 0.5], ["S", "4i", 0.2422, 0, 0.688], ["S", "8j", 0.2228, 0.3398, 0.6875]]}}, "notes_on_the_results": {"notes": ["Through its 6 S, Sc shares edges with 6 Pu. Through its 6 S, Pu shares edges with 3 Sc and 3 Pu. That count leaves out Rb.", "In its magnetic order, a distortion shifts atoms by up to 0.02 Å, which is averaged out in the structure that is given.", "Its band edges weren't searched for again with spin–orbit coupling, so its gap with that may be too wide."]}, "run_times": {"relaxation_and_ground_state": ["The learned potential PET-OMat, first guess at the structure, which DFT may not use (12 atoms): 9 s on 4 vCPUs (Intel Xeon).", "r²SCAN+rVV10 single point (12 atoms, 30 k-points, spin-polarised): 2.8 min on 4 vCPUs (Intel Xeon).", "r²SCAN+rVV10 single point, 18 runs (spin-polarised): from 22 s (12 atoms, 80 k-points, light settings) to 17 min (24 atoms, 96 k-points) on 16 vCPUs, summing to 36 min.", "r²SCAN+rVV10 single point (48 atoms, 48 k-points, spin-polarised): 17 min on 32 vCPUs (Intel Xeon).", "r²SCAN+rVV10 relaxation, 2 runs (spin-polarised, 6 steps): 3.1 min (12 atoms, 63 k-points) and 18 min (48 atoms, 16 k-points) on 16 vCPUs (Intel Xeon).", "r²SCAN+rVV10 relaxation (24 atoms, 36 k-points, spin-polarised, 6 steps): 20 min on 32 vCPUs (Intel Xeon).", "r²SCAN+rVV10 relaxation, with its SCF unconverged (24 atoms, 36 k-points, spin-polarised): 3.4 min on 16 vCPUs (Intel Xeon).", "r²SCAN+rVV10 single point with band energies, 2 runs (48 atoms, 48 k-points, spin-polarised): 15 min (bands at 5 k-points) and 23 min (bands at 59 k-points) on 32 vCPUs (Intel Xeon).", "r²SCAN+rVV10 single point with band energies (48 atoms, 12 k-points, bands at 12 k-points, spin-polarised): 14 min on 16 vCPUs (Intel Xeon).", "r²SCAN+rVV10+SOC single point with band energies (48 atoms, 12 k-points, bands at 12 k-points): 75 min on 16 vCPUs (Intel Xeon).", "Together these used 80 vCPU-hours."]}}